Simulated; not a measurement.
{"formula": "Tl2ThI2Br4", "space_group": "C2/m", "property": "effective masses", "method": {"name": "r²SCAN+rVV10 without spin–orbit coupling or phonons, as the bare bands' conductivity masses, averaged over each edge's carriers at 300 K", "program": "The DFT code and BoltzTraP2 26.3.1", "known_error": "We have no test on the bands of thorium, whose masses depend strongly on the functional."}, "notes": ["A carrier's mass is the harmonic mean over directions.", "The distance to the next band is the least at one k-point, among the states within 0.1 eV of the edge.", "In reality an actinide's 5f bands are much changed by spin–orbit coupling and by correlation, which are left out, so the figures for any edge that is made of them are only a rough guide.", "Coordinates of k are in the reciprocal axes of the conventional cell.", "The remaining notes are on the crystal's structure and ground state.", "Without spin–orbit coupling, the gap in r²SCAN+rVV10 of a halide of Tl or Pb is typically about 10% too narrow.", "With spin–orbit coupling a gap in r²SCAN+rVV10 is usually too narrow, so it needn't be nearer the real one than the gap without."], "caution": "Some of these results are doubtful; see the notes after them.", "structure": {"cell": {"a": 14.115, "b": 7.611, "c": 7.758, "beta": 124.8}, "sites": [["Tl", "4i", 0.2422, 0, 0.7925], ["Th", "2a", 0, 0, 0], ["I", "4i", 0.2583, 0, 0.358], ["Br", "8j", 0.0483, 0.2564, 0.796]], "relaxed_in": "r²SCAN+rVV10", "starting_structure": "a calculated one from the Alexandria database"}, "values": {"electron_mass_mₑ": 1.7, "electron_masses_by_direction_mₑ": {"at 19° from c": 1.1, "at 19° from the normal to the bc plane": 1.9, "along b": 3.9}, "electron_density_of_states_mass_mₑ": 2.2, "effective_density_of_conduction_states_at_300_K_per_cm3": 8.1e+19, "conduction_bottom_at": "zone-boundary point k = (1, 0, −0.5)", "distance_to_the_next_conduction_band_eV": 0.06, "hole_mass_mₑ": 2.3, "hole_masses_by_direction_mₑ": {"at 23° from the normal to the bc plane": 1.5, "at 13° from [10−1]": 2.1, "along b": 5.5}, "hole_density_of_states_mass_mₑ": 6.2, "effective_density_of_valence_states_at_300_K_per_cm3": 3.9e+20, "valence_top_at": "near k = (0.11, 0.19, −0.22)", "distance_to_the_next_valence_band_eV": 0.03}, "ground_state": {"method": "r²SCAN+rVV10", "program": "dft", "energy_above_hull_meV_per_atom": 46, "magnetic_order": "none"}, "notes_on_the_results": {"notes": ["HSE06 puts the conduction bottom at zone-boundary point k = (0, 0, 0.5), so the electrons' masses may differ from these."]}, "run_times": {"this_property": ["r²SCAN+rVV10 single point with band energies, 5 runs (9 atoms, 3×3×3 k-mesh): from 8 s (bands at 280 k-points) to 23 s (bands at 320 k-points) on 16 vCPUs, summing to 71 s.", "r²SCAN+rVV10 single point with band energies (9 atoms, 3×3×3 k-mesh, bands at 1 k-point): 5 s on 4 vCPUs (AMD EPYC).", "BoltzTraP2, band interpolation and Boltzmann transport (9 atoms, 11 bands, 551 irreducible k-points): 9 s on 4 vCPUs (AMD EPYC).", "Together these used 20 vCPU-minutes."]}}